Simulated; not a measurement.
{"material": "amorphous Al₄₇Si₄₂Ta₁₁ oxynitride with 14% N", "family": "silicate, aluminate and oxynitride glasses", "design": {"Al": 47, "Mg": 0, "Sr": 0, "La": 0, "Y": 0, "Sc": 0, "Ta": 11, "Ti": 0, "nitrogen": 14}, "nominal_atomic_percent": {"Al": 17.4, "Si": 15.55, "Ta": 4.07, "O": 54.16, "N": 8.82}, "method": "A learned potential (a NEP fitted to r²SCAN) cooled 16 melts of about 398 atoms from 3651 K at 7 K/ps in LAMMPS. Anions were kept from pairing in the melts, and any percentage of N in the name is of the anions. The densities and neighbours are the potential's, at 300 K, over the 16 that stayed amorphous. The mean coordination counts the anions around a cation, which lie within 2.4 Å of Al, 2.1 Å of Si and 2.6 Å of Ta, or 0.1 Å more for nitrogen. The neighbours are counted in the same way. The rest are means over small cells, which the potential quenched faster. r²SCAN in the DFT code relaxed the atoms without spin, in a cell whose volume the potential had set, and HSE06 was run on the result. A gap lies between a cell's highest filled and lowest empty levels at Γ, so tail and defect states count. The formation energy is from the elements' crystals and O₂ and N₂ molecules, with no correction. The quench is many orders of magnitude faster than any real melt's, and the glass has no hydrogen or pores, so a deposited film may be denser or lighter. This composition may crystallise, unmix or lose nitrogen when it is really melted.", "check_against_measurements": {"summary": "This method's density was compared with 56 measurements on bulk silicate, aluminate and oxynitride glasses, of which 23 were new after the potential's last refit. It was 4% low on average and 11% low at worst, in the only glass with Ta, and a change between two glasses was off by 3.7% (root mean square). Only one glass had Ti, and every one with nitrogen also had Mg, Sr, Sc, Y or La. The number density is the same quantity over the known mean mass, so it has the same errors. No deposited film was compared, and nor was any gap, formation energy or coordination number.", "properties": {"density": {"bar": "met", "least_change_taken_as_resolved": "8%"}, "number density": {"bar": "met", "least_change_taken_as_resolved": "8%"}}}, "density_g_per_cm3": {"mean": 3.315, "standard_error": 0.013}, "atoms_per_nm3": {"mean": 75.843, "standard_error": 0.29}, "mean_coordination": {"mean": 4.259, "standard_error": 0.007}, "formation_energy_ev_per_atom": {"mean": -2.695, "standard_error": 0.006}, "r2scan_gap_ev": {"mean": 3.297, "standard_error": 0.072}, "hse06_gap_ev": {"mean": 4.325, "standard_error": 0.081}, "each_glass_density_g_per_cm3": [3.443, 3.332, 3.287, 3.341, 3.373, 3.296, 3.317, 3.38, 3.269, 3.249, 3.305, 3.336, 3.233, 3.29, 3.292, 3.305], "neighbours": {"Al": {"O": {"number": 3.709, "distance_angstrom": 1.817}, "N": {"number": 0.57, "distance_angstrom": 1.887}}, "Si": {"O": {"number": 3.189, "distance_angstrom": 1.638}, "N": {"number": 0.813, "distance_angstrom": 1.72}}, "Ta": {"O": {"number": 3.961, "distance_angstrom": 1.999}, "N": {"number": 1.189, "distance_angstrom": 1.995}}}, "small_cells": {"asked": 6, "relaxed": 6, "with_hse06": 6, "whose_relaxation_ended_early": 0, "with_crystalline_order": 0}, "run_times": ["a learned potential's quench at 7 K/ps in LAMMPS, 4 melts to a run, 4 runs (397 atoms): 3,292 to 3,937 s each on 4 vCPUs (AMD EPYC).", "a learned potential's quench of 6 small cells in LAMMPS (81 atoms): 190 s on 4 vCPUs (AMD EPYC).", "r²SCAN relaxation, 6 runs (78 to 81 atoms): 27 to 150 s each on 16 vCPUs (AMD EPYC, Intel Xeon).", "r²SCAN single point, 6 runs (78 to 81 atoms): 6 to 14 s each on 16 vCPUs (AMD EPYC, Intel Xeon).", "HSE06 single point, 6 runs (78 to 81 atoms): 12 to 31 s each on 16 vCPUs (AMD EPYC, Intel Xeon)."]}